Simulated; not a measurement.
{"formula": "CrThS3", "space_group": "Pnma", "property": "lattice thermal conductivity", "of": {"temperature_K": 600}, "method": {"name": "the phonons' Boltzmann equation with three-phonon, four-phonon and isotope scattering but none by spins, and wave-like tunnelling between branches, on forces from r²SCAN", "program": "The DFT code, phono3py 4.13 and FourPhonon 1.3, with our own scripts for the force constants", "known_error": "In our tests near 300 K, some in PBEsol, crystals that were too anharmonic for this method or had imaginary modes came out at 0.3 to 4 times the measured value."}, "notes": ["The crystal is taken as perfectly ordered, and any mixing of its elements on one kind of site, as in a solid solution, would usually lower the conductivity, and greatly if their masses differ widely.", "An element's sites are numbered in the order in which the structure lists them.", "Wavevectors q are in the reciprocal axes of the conventional cell.", "The vibrations are calculated without spin–orbit coupling, which can shift them with such heavy atoms.", "The remaining notes are on the crystal's structure and ground state.", "r²SCAN can choose the wrong magnetic order, or give one to a crystal that really has none."], "caution": "Some of these results are doubtful; see the notes after them.", "values": {"conductivity_W_per_m_K": null}, "structure": {"cell": {"a": 7.478, "b": 8.921, "c": 6.239}, "sites": [["Cr", "4a", 0, 0, 0], ["Th", "4c", 0.1166, 0.25, 0.452], ["S", "4c", 0.4599, 0.25, 0.6352], ["S", "8d", 0.1673, 0.5567, 0.6757]], "relaxed_in": "r²SCAN", "starting_structure": "a calculated one from the Materials Project"}, "ground_state": {"method": "r²SCAN", "program": "dft", "energy_above_hull_meV_per_atom": 0, "magnetic_order": "antiferromagnetic"}, "notes_on_the_results": {"notes": ["The conductivity isn't settled, since at 600 K the calculated widths of its phonons are on average 8.7% of their frequencies, and we trust this perturbation theory only up to 8%. Without four-phonon scattering, whose calculated rates are unsure once they are so high, the mean width would be 4.2%. The fitted force constants give no imaginary phonon.", "The solution itself came to 0.86 W/(m K), as a mean over directions. That and the figures below may be far off, and count as no values. In our tests, crystals that were too anharmonic mostly came out at 0.4 to 0.9 times their measured conductivities, but CuI at 4 times. The force constants were fitted to the forces in 36 randomly displaced supercells, with Born charges found by perturbation theory with PBEsol+U, on the crystal as relaxed in that, with a U of 2.8 eV on Cr.", "By direction, the solution came to 0.74 W/(m K) along a, 1.09 along b and 0.77 along c.", "The forces are those of the antiferromagnetic state that was calculated, at 0 K. Its spins then have less symmetry than the crystal, so the fit averages the force constants over their domains, and misses the harmonic forces by 0.8%. Heat that the spins carry is left out, and so is their scattering of phonons. That scattering would lower the lattice's part, above all where the spins are disordered. In our test at 300 K, MnF₂, MnO and MnTe, and NiO and Fe₂O₃ with a U, came out at 0.7 to 1.4 times their measured conductivities, but Cr₂O₃ at 3.4 times.", "The heat capacity is 1.95 MJ/(m³ K). In displacements as large as classical thermal motion's, the cubic forces are 25% of the harmonic ones. The strongest bonds set that figure, which says little of a loosely held atom. Over all the modes, most of which carry little heat, the phonons' widths are on average 8.7% of their frequencies, and would be 4.2% without four-phonon scattering. Four-phonon collisions make 27% of the scattering of those that carry the heat.", "Half of the heat is carried by phonons below 36 cm⁻¹, and nine tenths below 227, in a spectrum that reaches 362. Half is carried by free paths of over 10.0 nm, in modes that hold 0.45% of the heat capacity. Half is carried by phonons that are faster than 2.2 km/s, and half by those that live longer than 3.9 ps. These medians follow whichever modes still carry the heat, so more scattering can raise them.", "By frequency, in steps of 50 cm⁻¹ from zero, the shares of the heat are 64, 11, 6, 5, 6 and 3%, with 4% above 300. By branch, counted from the lowest at each wavevector, the first 6 carry 23, 27, 16, 2, 1 and 1%, and the other 54 together 30%.", "These are the 8 modes with the largest shares of the heat on this mesh of 315 wavevectors, each with its number of equivalent wavevectors, its frequency, speed and lifetime, and their joint share: branch 3 at q = (0, 0, 1/9), ×2, 24 cm⁻¹, 3.8 km/s, 20 ps, 5.3%; branch 3 at q = (0, 1/5, 0), ×2, 36 cm⁻¹, 4.5 km/s, 8.1 ps, 3.8%; branch 2 at q = (0, 1/5, 0), ×2, 21 cm⁻¹, 2.7 km/s, 20 ps, 3.7%; branch 2 at q = (1/7, 0, 0), ×2, 18 cm⁻¹, 2.8 km/s, 19 ps, 3.0%; branch 1 at q = (1/7, 0, 0), ×2, 18 cm⁻¹, 2.8 km/s, 19 ps, 3.0%; branch 2 at q = (1/7, 0, 1/9), ×4, 23 cm⁻¹, 2.6 km/s, 14 ps, 3.0%; branch 1 at q = (0, 1/5, 1/9), ×4, 22 cm⁻¹, 2.1 km/s, 17 ps, 2.9%; branch 2 at q = (0, 1/5, 1/9), ×4, 27 cm⁻¹, 2.6 km/s, 11 ps, 2.8%. The modes nearest Γ also stand for the longer waves that the mesh misses, so their shares, and those of the lowest frequencies, depend on the mesh. The four-phonon rates are sampled at random, so the lifetime and share of a mode that is scattered mostly that way can be far off.", "It would be 40% higher without four-phonon scattering, 1% higher with one isotope of each element, and the same by relaxation times. Tunnelling between modes gives 34% of it, or 0.29 W/(m K), which is left out of the shares of the heat above. Our own correction for the longest sound waves, which phono3py's mesh samples poorly, gives 12% of the conductivity. In grains of 100 nm, whose walls scatter every phonon, it is 0.77 W/(m K), or 90% as much. That includes 0.29 W/(m K) of tunnelling, which was calculated again with the walls' scattering added to the modes' widths. Of the heat in those grains, tunnelling aside, half is carried below 41 cm⁻¹ and nine tenths below 240, and the lowest three branches carry 59%. With tunnelling, the conductivity within such a grain is 0.65 W/(m K) along a, 0.99 along b and 0.66 along c. Tunnelling isn't calculated again for the mean values without four-phonon scattering and with one isotope of each element, but is held at 0.29 W/(m K).", "By the fitted force constants, the lowest optical mode at Γ is 49 cm⁻¹, with 61% of its kinetic energy on Th and 35% on Cr; and the lowest mode of the waves that double the cell, at q = (0, 1/2, 0), is 42 cm⁻¹, moving the atoms mostly along c, with 74% of its kinetic energy on Th, 15% on S (11% on S2) and 10% on Cr. A mode can be low because its atoms are heavy, so these shares needn't show which atom is held most loosely.", "At 600 K its phonons are strongly damped. Heat then also shifts their frequencies, which is left out, and can change the value by a third or more.", "A separate calculation of its harmonic spectrum, by frozen waves, found no imaginary mode at its own wavevectors.", "The remaining notes are on the crystal's structure and ground state.", "In its magnetic order, a distortion shifts atoms by up to 0.03 Å, which is averaged out in the structure that is given.", "Without a U, the gap in r²SCAN of a compound with moments on an open d shell can be several times too narrow."]}, "run_times": {"this_property": ["Drawing of randomly displaced supercells: 2 s on 4 vCPUs (Intel Xeon).", "r²SCAN single point, 40 runs (spin-polarised): from 59 s (120 atoms, 3 k-points) to 9.5 min (200 atoms, 2×2×2 k-mesh) on 16 vCPUs (AMD EPYC), summing to 94 min.", "PBEsol+U single point, 2 runs (40 atoms, 12 k-points, spin-polarised): 29 to 35 s each on 4 vCPUs (AMD EPYC).", "PBEsol+U single point, 2 runs (40 atoms, spin-polarised): 28 s (48 k-points) and 38 s (64 k-points) on 16 vCPUs (AMD EPYC).", "PBEsol+U search for the lowest filling of the orbitals (40 atoms, 4 k-points, spin-polarised, light settings): 2.3 min on 4 vCPUs (AMD EPYC).", "PBEsol+U relaxation (40 atoms, 24 k-points, spin-polarised, 6 steps): 36 s on 16 vCPUs (AMD EPYC).", "PBEsol+U single point with band energies, 3 runs (40 atoms, 48 k-points, spin-polarised): from 79 s (bands at 22 k-points) to 2.1 min (bands at 63 k-points) on 16 vCPUs (AMD EPYC), summing to 5.1 min.", "PBEsol+U DFPT permittivity and Born charges with their ground state (40 atoms, 36 k-points, further k-points of its own for the field's response, spin-polarised): 4.1 min on 16 vCPUs (AMD EPYC).", "phono3py and FourPhonon, phonon Boltzmann transport with three-phonon scattering and randomly sampled four-phonon processes, after a fit of force constants to given forces (20 atoms, 315 three-phonon q-points): 5.0 min on 16 vCPUs (AMD EPYC).", "Together these used 29 vCPU-hours."]}}